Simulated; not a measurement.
{"material": "amorphous Y₀.₇Ta₀.₃O₁.₈ on GaN", "family": "amorphous insulators on GaN and silicon carbide", "design": {"channel": "GaN", "host": "Y", "guest": "Ta", "share": 0.3, "nitrogen": 0}, "what": "one cell of amorphous Y₀.₇Ta₀.₃O₁.₈", "formula": "Ta11Y25O65", "method": "Quenched from the melt with the learned potential PET-MAD, which also gave the vibrations, and relaxed with its cell in r²SCAN (our DFT code). The gap with vibrations is from one snapshot, so its difference from the gap at rest is noisy. A gap is at Γ. It passes over one filled level for every 20 anions, and up to as many empty ones that are spread over fewer than ten atoms. The optical permittivity is from r²SCAN in VASP.", "check_against_measurements": {"summary": "Barriers for holes were compared with 18 photoemission values from three groups, mostly of simple oxides on GaN. A change of insulator within one group's values was 0.63 eV off, against 1.03 eV for predicting no change, but among the metal oxides alone it was hardly better than predicting no change. Barriers for electrons failed the same check (1.6 eV off, no better than no change), and oxynitrides, the interface's own dipole and the other properties are unchecked.", "properties": {"barrier for holes": {"bar": "missed, with an error in a change of 0.63 eV, where 0.5 was allowed and predicting no change gives 1.03", "least_change_taken_as_resolved": "0.65 eV"}}, "failed": {"barrier for electrons": "an error in a change of 1.63 eV, against a bar of 0.50 and 1.60 for predicting no change"}}, "known_limit": "Against 12 measured cases on GaN and SiC, ten of this method's conduction edges were within about 0.8 eV, as often high as low. MgO's was about 3 eV too low, and that of an oxide of Al and Ti 1.5 eV too high. So a change in the barrier for electrons between insulators was no better than predicting none.", "caveats": ["By our own rule, a cell is partly crystallised if its cations' strongest Bragg peak is over half a perfect crystal's. Glassy ones have 0.15 to 0.4 of it, and some lie between.", "The hybrid's gaps of these glasses can miss those of real films by about 2 eV either way. Silica's is 9.9 eV against a measured 8.9 (Afanas'ev and Stesmans, 2000), and MgO's barriers on GaN are 2.3 eV for holes and 0.1 for electrons, against a measured 1.2 and 2.8 (Supardan and colleagues, 2019)."], "quench_ps": 13.8, "partly_crystallised": false, "density_g_cm3": 6.024, "optical_permittivity_zz": 3.848, "gap_ev": {"r2scan": 4.23, "hse06": 5.253, "dielectric_dependent_pbe0": 6.101, "dielectric_dependent_pbe0_with_vibrations": 5.786}, "cations": {"Ta": {"anions_around": 5.545, "median_bond_angstrom": 1.969}, "Y": {"anions_around": 6.76, "median_bond_angstrom": 2.312}}, "largest_force_left_ev_angstrom": 0.041, "structure_from_learned_potential": {"lattice_angstrom": [[11.317, 0.0, 0.0], [0.0, 11.317, 0.0], [0.0, 0.0, 11.317]], "sites_fractional": [["Ta", 0.0021, 0.901, 0.7722], ["Ta", 0.2583, 0.173, 0.3977], ["O", 0.0997, 0.9858, 0.6486], ["Y", 0.9266, 0.6073, 0.7763], ["Y", 0.9398, 0.5394, 0.1308], ["O", 0.318, 0.1336, 0.5484], ["O", 0.3333, 0.2094, 0.9562], ["Y", 0.6723, 0.6785, 0.6019], ["O", 0.8607, 0.602, 0.314], ["O", 0.9855, 0.5181, 0.9514], ["Ta", 0.7035, 0.4893, 0.3191], ["O", 0.3666, 0.99, 0.9037], ["O", 0.3286, 0.4878, 0.4831], ["Y", 0.0335, 0.3387, 0.8672], ["Y", 0.4563, 0.5555, 0.1674], ["Y", 0.9667, 0.6791, 0.4719], ["Y", 0.4071, 0.3991, 0.9082], ["O", 0.6626, 0.872, 0.6318], ["O", 0.5575, 0.2797, 0.9397], ["O", 0.8407, 0.6932, 0.0535], ["Ta", 0.7781, 0.3999, 0.6236], ["O", 0.2695, 0.219, 0.2231], ["O", 0.9582, 0.2063, 0.2783], ["O", 0.1713, 0.0402, 0.3654], ["O", 0.0306, 0.7616, 0.8844], ["O", 0.8299, 0.4011, 0.2246], ["O", 0.9344, 0.3333, 0.5743], ["O", 0.3173, 0.9161, 0.125], ["Ta", 0.3686, 0.7569, 0.6956], ["O", 0.4343, 0.1383, 0.3555], ["Y", 0.9724, 0.3762, 0.3852], ["Y", 0.7312, 0.754, 0.2724], ["O", 0.4643, 0.14, 0.7514], ["Y", 0.9896, 0.1562, 0.6306], ["Y", 0.5279, 0.1602, 0.5637], ["O", 0.6183, 0.8254, 0.007], ["O", 0.4734, 0.6524, 0.6072], ["O", 0.3474, 0.9134, 0.6454], ["O", 0.315, 0.6726, 0.1026], ["Y", 0.437, 0.9581, 0.2723], ["Y", 0.6693, 0.6437, 0.9704], ["O", 0.369, 0.4306, 0.7159], ["O", 0.1219, 0.9862, 0.8664], ["O", 0.8579, 0.8744, 0.186], ["Y", 0.202, 0.8753, 0.5046], ["O", 0.8778, 0.9086, 0.9168], ["O", 0.8707, 0.0778, 0.1057], ["O", 0.6115, 0.8991, 0.251], ["O", 0.9242, 0.191, 0.8022], ["O", 0.1471, 0.2466, 0.7157], ["Y", 0.2651, 0.0802, 0.7345], ["O", 0.5073, 0.7957, 0.8017], ["Y", 0.2089, 0.0476, 0.025], ["Y", 0.1745, 0.4327, 0.5996], ["O", 0.0667, 0.8175, 0.3705], ["O", 0.0967, 0.51, 0.7564], ["Y", 0.6884, 0.8861, 0.8186], ["O", 0.215, 0.4275, 0.9658], ["O", 0.7462, 0.6955, 0.7999], ["Ta", 0.4554, 0.4732, 0.582], ["O", 0.8594, 0.9799, 0.6965], ["O", 0.0635, 0.695, 0.1042], ["O", 0.147, 0.2835, 0.4489], ["O", 0.6517, 0.6007, 0.1721], ["O", 0.859, 0.3109, 0.0073], ["O", 0.5639, 0.4119, 0.271], ["O", 0.7617, 0.3954, 0.4434], ["Ta", 0.4809, 0.1225, 0.9206], ["Y", 0.7513, 0.2381, 0.8553], ["Y", 0.4142, 0.8086, 0.9755], ["O", 0.0652, 0.5211, 0.4649], ["O", 0.377, 0.3889, 0.119], ["O", 0.9855, 0.7744, 0.6613], ["O", 0.5082, 0.3341, 0.5115], ["O", 0.4975, 0.5586, 0.9776], ["O", 0.629, 0.4885, 0.6413], ["O", 0.9147, 0.0379, 0.4702], ["O", 0.2359, 0.7134, 0.603], ["O", 0.7994, 0.81, 0.4532], ["O", 0.2934, 0.7214, 0.8444], ["Y", 0.2008, 0.7888, 0.2171], ["Ta", 0.7805, 0.9554, 0.5367], ["Ta", 0.9522, 0.8228, 0.0467], ["Y", 0.6894, 0.9966, 0.1021], ["O", 0.8294, 0.4209, 0.7839], ["O", 0.8425, 0.5733, 0.5966], ["O", 0.686, 0.1938, 0.1838], ["O", 0.0975, 0.4268, 0.1989], ["O", 0.7023, 0.2529, 0.6623], ["O", 0.0757, 0.9265, 0.1219], ["Y", 0.1615, 0.616, 0.9394], ["Ta", 0.8443, 0.2331, 0.1534], ["O", 0.6396, 0.6156, 0.4084], ["Ta", 0.2035, 0.3363, 0.1124], ["O", 0.4999, 0.0768, 0.0947], ["Y", 0.4926, 0.2461, 0.2005], ["Y", 0.9809, 0.0046, 0.2876], ["O", 0.3262, 0.8344, 0.3609], ["O", 0.65, 0.0629, 0.9069], ["O", 0.1059, 0.2263, 0.0365], ["O", 0.6665, 0.0547, 0.4797]]}, "structure_after_r2scan": {"lattice_angstrom": [[11.164, -0.062, -0.089], [-0.062, 11.53, -0.039], [-0.089, -0.039, 11.25]], "sites_fractional": [["Ta", 0.0001, 0.9011, 0.7737], ["Ta", 0.2601, 0.1723, 0.3936], ["O", 0.0945, 0.9877, 0.6491], ["Y", 0.9267, 0.6084, 0.7794], ["Y", 0.9415, 0.5404, 0.1314], ["O", 0.3117, 0.1154, 0.5437], ["O", 0.3333, 0.2074, 0.9662], ["Y", 0.6748, 0.6759, 0.5959], ["O", 0.8628, 0.6034, 0.3129], ["O", 0.987, 0.519, 0.952], ["Ta", 0.7073, 0.4916, 0.3156], ["O", 0.3639, 0.9939, 0.9066], ["O", 0.3237, 0.4995, 0.486], ["Y", 0.0298, 0.3406, 0.865], ["Y", 0.4574, 0.5528, 0.1641], ["Y", 0.9769, 0.6807, 0.4754], ["Y", 0.4054, 0.3906, 0.9078], ["O", 0.6592, 0.8636, 0.6298], ["O", 0.559, 0.2759, 0.9513], ["O", 0.841, 0.6903, 0.0518], ["Ta", 0.7818, 0.4015, 0.62], ["O", 0.2681, 0.212, 0.2157], ["O", 0.9602, 0.2073, 0.2813], ["O", 0.1673, 0.0436, 0.3572], ["O", 0.035, 0.7623, 0.8882], ["O", 0.8339, 0.4008, 0.2217], ["O", 0.94, 0.3341, 0.5748], ["O", 0.3206, 0.9194, 0.1297], ["Ta", 0.3648, 0.7586, 0.6973], ["O", 0.4371, 0.1457, 0.3549], ["Y", 0.9763, 0.3765, 0.3827], ["Y", 0.7334, 0.7522, 0.2663], ["O", 0.4596, 0.1489, 0.7548], ["Y", 0.9838, 0.1545, 0.6287], ["Y", 0.5239, 0.1626, 0.5651], ["O", 0.6208, 0.8242, 0.0111], ["O", 0.473, 0.6519, 0.6171], ["O", 0.3491, 0.915, 0.6558], ["O", 0.3214, 0.6775, 0.1045], ["Y", 0.4472, 0.965, 0.2769], ["Y", 0.6637, 0.6453, 0.9658], ["O", 0.3637, 0.4335, 0.7185], ["O", 0.1211, 0.9866, 0.8691], ["O", 0.8584, 0.8736, 0.1813], ["Y", 0.2084, 0.892, 0.5044], ["O", 0.878, 0.9048, 0.9162], ["O", 0.8759, 0.0791, 0.1084], ["O", 0.6195, 0.9008, 0.2525], ["O", 0.9192, 0.1908, 0.7986], ["O", 0.1464, 0.245, 0.7155], ["Y", 0.2607, 0.0804, 0.7379], ["O", 0.5054, 0.7988, 0.8083], ["Y", 0.2083, 0.0501, 0.0321], ["Y", 0.1708, 0.4289, 0.6021], ["O", 0.0707, 0.8199, 0.3726], ["O", 0.0964, 0.511, 0.756], ["Y", 0.6869, 0.8834, 0.8173], ["O", 0.2136, 0.4236, 0.9633], ["O", 0.7439, 0.6938, 0.7973], ["Ta", 0.4507, 0.4754, 0.585], ["O", 0.8549, 0.9783, 0.6948], ["O", 0.0676, 0.6936, 0.1085], ["O", 0.1561, 0.2862, 0.4453], ["O", 0.6543, 0.5971, 0.1669], ["O", 0.8591, 0.3072, 0.004], ["O", 0.5666, 0.4111, 0.268], ["O", 0.7658, 0.3976, 0.44], ["Ta", 0.4817, 0.1207, 0.9244], ["Y", 0.7468, 0.2393, 0.8519], ["Y", 0.4127, 0.816, 0.9795], ["O", 0.0662, 0.521, 0.4649], ["O", 0.3748, 0.3884, 0.1212], ["O", 0.9805, 0.7748, 0.6654], ["O", 0.4864, 0.3317, 0.5164], ["O", 0.4951, 0.5489, 0.9745], ["O", 0.6296, 0.487, 0.6296], ["O", 0.9076, 0.0353, 0.4676], ["O", 0.2298, 0.7261, 0.5983], ["O", 0.7991, 0.8059, 0.4525], ["O", 0.2906, 0.7237, 0.8457], ["Y", 0.2064, 0.793, 0.2221], ["Ta", 0.7749, 0.9496, 0.5347], ["Ta", 0.9563, 0.8167, 0.0457], ["Y", 0.6954, 0.9947, 0.1011], ["O", 0.8309, 0.4201, 0.7834], ["O", 0.8465, 0.5714, 0.5971], ["O", 0.6897, 0.193, 0.1852], ["O", 0.0985, 0.4236, 0.1966], ["O", 0.6997, 0.2573, 0.6561], ["O", 0.0774, 0.9229, 0.1222], ["Y", 0.1665, 0.6127, 0.9436], ["Ta", 0.8477, 0.2335, 0.1524], ["O", 0.6385, 0.6145, 0.4027], ["Ta", 0.2023, 0.3323, 0.11], ["O", 0.5044, 0.0735, 0.097], ["Y", 0.4952, 0.2474, 0.194], ["Y", 0.9783, 0.0059, 0.2848], ["O", 0.3343, 0.8461, 0.3661], ["O", 0.6491, 0.0609, 0.9041], ["O", 0.1009, 0.226, 0.031], ["O", 0.6554, 0.047, 0.4845]]}, "run_times": ["r²SCAN and HSE06 on the channel's crystal in our DFT code (4 atoms): 11 s on 16 vCPUs (Intel Xeon).", "melt, quench and vibrations of the glass with PET-MAD, 6 runs (101 atoms): 1,270 to 1,423 s each on 4 vCPUs (AMD EPYC).", "r²SCAN relaxation of the glass in our DFT code, 6 runs (101 atoms): 115 to 1,038 s each on 16 vCPUs (AMD EPYC, Intel Xeon).", "levels of the glass in our DFT code, once with HSE06 and twice with dielectric-dependent PBE0, 6 runs (101 atoms): 307 to 433 s each on 16 vCPUs (Intel Xeon).", "melt and quench of the insulator on the channel with PET-MAD, 10 runs (278 atoms): 794 to 2,081 s each on 16 vCPUs (AMD EPYC, Intel Xeon).", "r²SCAN relaxation of the stack in our DFT code, 10 runs (368 atoms): 452 to 675 s each on 16 vCPUs (AMD EPYC, Intel Xeon)."]}